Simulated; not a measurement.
{"formula": "Fe2Pt8Al", "space_group": "C2/m", "property": "relaxed structure and formation energy", "method": {"name": "r²SCAN", "program": "our DFT code", "known_error": "On magnetic metals in our tests, it missed measured formation enthalpies by 0.08 eV per atom and volumes by 2% on average. Its competing phases and elements may have used any of our builds. Put on one zero, their energies agreed within 0.13 meV per atom in nine of ten, but about one magnetic run in fifty ended in another state."}, "notes": ["A learned potential took the relaxation's first steps, and DFT finished it. No distortion of lower symmetry was looked for, except any that an order of spins or orbitals brings, so the crystal may be unstable against one.", "The values with spin–orbit coupling rest on a further run, with no atom moved and the spins started along c. All the others leave it out. In our tests on six compounds, our DFT code and VASP differed by 0.01 eV per atom on average in the coupling's effect on the formation energy.", "The hull is built from a list of measured and predicted phases of these elements, in the same method. Most of those were relaxed by a learned potential and then loosely by DFT, which in a few left the potential's cell as it was.", "In our tests the cohesive energies of 22 transition metals missed by 0.4 eV per atom on average, and a compound carries its elements' errors in proportion.", "The states at the Fermi level are averaged over about 0.1 eV.", "A label such as Pt1 counts that element's sites, in the structure's order.", "The formation energy is relative to ferromagnetic bcc Fe, fcc Pt and fcc Al.", "Our list of phases has no other structure of this formula, so none was compared.", "r²SCAN puts the magnetic metals Cr, Fe and Co too low in energy beside many of their compounds, so one that has been made can seem unstable, most of all where that element is among its competing phases. In our tests, the formation energies of CoSb, Co₂P, Zr₂Co, HfCo₂, FeGe, FeSi and Cr₃Si lay about 0.1 to 0.2 eV per atom above measured ones, but those of Pt's alloys with Cr or Fe (CrPt₃, FePt, FePt₃ and Fe₃Pt) lay about as far below.", "r²SCAN can give a metal moments that are too large, or that the real one lacks, and can choose the wrong order."], "values": {"formation_energy_eV_per_atom": -0.394, "energy_above_hull_meV_per_atom": 69, "cohesive_energy_eV_per_atom": 5.7, "band_gap_eV": 0.0, "states_at_fermi_level_per_eV_per_atom": 0.66, "unenhanced_sommerfeld_coefficient_mJ_per_K2_per_mol_of_atoms": 1.55, "density_g_per_cm3": 17.45, "volume_Å3_per_atom": 14.7, "magnetic_order": "ferromagnetic", "kind_of_order_is_decided_in_this_method": true, "net_moment_μB_per_formula_unit": 8.47, "formation_energy_with_spin_orbit_eV_per_atom": -0.374, "band_gap_with_spin_orbit_eV": 0.0, "states_at_fermi_level_with_spin_orbit_per_eV_per_atom": 0.67, "dimensions_of_bonding": 3, "is_polar": false, "nearest_neighbours_Å": {"Fe–Pt": 2.63, "Pt–Al": 2.66}, "neighbours": {"Fe": "10 Pt at 2.63 to 2.78 Å and 2 Fe at 2.89 Å [cuboctahedron]", "Pt1": "3 Fe (2 at 2.69 and 1 at 2.70 Å), 8 Pt at 2.71 to 2.91 Å and 1 Al at 2.75 Å [cuboctahedron]", "Pt2": "3 Fe (1 at 2.63 and 2 at 2.78 Å), 1 Al at 2.66 Å and 8 Pt at 2.74 to 2.78 Å [cuboctahedron]", "Pt3": "3 Fe (1 at 2.68 and 2 at 2.69 Å), 7 Pt at 2.71 to 2.83 Å and 2 Al at 2.83 Å [cuboctahedron]", "Pt4": "1 Fe at 2.65 Å, 9 Pt at 2.74 to 2.83 Å and 2 Al at 2.77 Å [cuboctahedron]", "Al": "12 Pt at 2.66 to 2.83 Å [cuboctahedron]"}, "shortest_distances_of_other_pairs_Å": {"Fe–Al": 3.83, "Al–Al": 3.95}, "lowest_mixture_of_other_formulas": [{"formula": "FePt3", "space_group": "Pm-3m", "share_of_atoms": 0.727, "formation_energy_eV_per_atom": -0.297, "structure_is_from": "the Materials Project"}, {"formula": "Pt2Al", "space_group": "Pmma", "share_of_atoms": 0.273, "formation_energy_eV_per_atom": -0.906, "structure_is_from": "the Materials Project"}], "energy_above_that_mixture_meV_per_atom": 69}, "structure": {"cell": {"a": 13.828, "b": 3.953, "c": 6.155, "beta": 105.93}, "sites": [["Fe", "4i", 0.2756, 0, 0.3535], ["Pt", "4i", 0.0979, 0, 0.4548], ["Pt", "4i", 0.1795, 0, 0.9207], ["Pt", "4i", 0.3569, 0, 0.8017], ["Pt", "4i", 0.4541, 0, 0.2707], ["Al", "2a", 0, 0, 0]], "relaxed_in": "r²SCAN", "before_relaxation": {"source": "a calculated one from the Alexandria database", "space_group": "C2/m", "cell": {"a": 13.981, "b": 3.956, "c": 6.191, "beta": 105.72}, "sites": [["Fe", "4i", 0.2748, 0, 0.3565], ["Pt", "4i", 0.0974, 0, 0.4534], ["Pt", "4i", 0.1802, 0, 0.9176], ["Pt", "4i", 0.3578, 0, 0.8042], ["Pt", "4i", 0.4542, 0, 0.2699], ["Al", "2a", 0, 0, 0]]}}, "run_times": {"relaxation_and_ground_state": ["The learned potential PET-OMat, first guess at the structure, which DFT may not use (11 atoms): 10 s on 4 vCPUs (AMD EPYC).", "Our DFT code, r²SCAN single point, 2 runs (11 atoms): 24 s (72 k-points, spin-polarised) and 31 s (336 k-points, light settings) on 4 vCPUs (Intel Xeon).", "Our DFT code, r²SCAN single point, 20 runs (spin-polarised): from 8 s (11 atoms, 336 k-points, light settings) to 4.3 min (44 atoms, 160 k-points) on 16 vCPUs, summing to 12 min.", "Our DFT code, r²SCAN relaxation, 4 runs (spin-polarised): from 26 s (11 atoms, 240 k-points, 7 steps) to 64 s (11 atoms, 640 k-points, 4 steps) on 16 vCPUs, summing to 3.2 min.", "Our DFT code, r²SCAN single point with band energies (11 atoms, 640 k-points, bands at 404 k-points, spin-polarised): 60 s on 16 vCPUs (Intel Xeon).", "Our DFT code, r²SCAN single point with density of states (11 atoms, 135 k-points, 1,080-point k-mesh for the density of states, spin-polarised): 23 s on 16 vCPUs (Intel Xeon).", "Our DFT code, r²SCAN+SOC single point with density of states (11 atoms, 135 k-points, 1,080-point k-mesh for the density of states): 2.4 min on 16 vCPUs (Intel Xeon).", "Together these used 5.0 vCPU-hours."]}}